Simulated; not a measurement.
{"formula": "InGa2As3", "space_group": "Cc", "property": "surface energy and band edges", "of": {"face": "(1 1 0)", "terminations": ["As, with Ga at 0.74 Å beneath it as cut", "In, with As at 0.76 Å beneath it as cut"]}, "method": {"name": "r²SCAN+rVV10 on a slab", "program": "dft"}, "notes": ["The slab's two sides differ, so its energy and stress are their means, and any pair of numbers is in the order of the terminations.", "The slab is bare and stoichiometric. A learned potential (PET-OMat) chose its cut."], "caution": "Some of these results are doubtful; see the notes after them.", "structure": {"cell": {"a": 7.085, "b": 12.295, "c": 7.073, "beta": 109.27}, "sites": [["In", "4a", 0, 0.086, 0], ["Ga", "4a", 0.0003, 0.417, -0.0001], ["Ga", "4a", 0.4992, 0.246, -0.0006], ["As", "4a", 0.364, 0.4071, 0.1102], ["As", "4a", 0.3675, 0.2399, 0.6302], ["As", "4a", 0.3918, 0.0817, 0.1321]], "relaxed_in": "r²SCAN+rVV10", "starting_structure": "a calculated one from the Alexandria database", "slab": {"atoms": 36, "thickness_A": 17.6, "surface_cell": {"a": 7.07, "b": 7.1, "gamma": 99.5}}}, "values": {"mean_surface_energy_J_per_m2": null, "ionisation_energy_eV": null, "electron_affinity_eV": null}, "ground_state": {"method": "r²SCAN+rVV10", "program": "dft", "energy_above_hull_meV_per_atom": 11, "magnetic_order": "none"}, "notes_on_the_results": {"notes": ["As cut, the slab has an electric field inside, from a polar cut or from charge that passes between its sides, and it wasn't relaxed. Another termination of this face needn't have one. Such a field tilts a slab's levels, and makes its energy depend on its thickness. So its figures are unreliable, and none is given as a value.", "The cut breaks 6.1 In–As (2.62 Å) and 4.0 Ga–As (2.44 to 2.47 Å) bonds per nm², for the two new faces together.", "The remaining notes are on the crystal's structure and ground state.", "At its size, the gap in r²SCAN+rVV10 is typically 20 to 40% too narrow, by our tests, and can be under half the real one."], "on_the_method": {"known_error": "None applies, since it gives no value."}}, "run_times": {"this_property": ["The learned potential PET-OMat, first guess at the structure, which DFT may not use (12 atoms): 11 s on 4 vCPUs (AMD EPYC).", "The learned potential PET-OMat, screening and relaxations of candidate slabs, 5 runs (at most 128 atoms): from 69 s (1 face) to 4.3 min (14 faces) on 16 vCPUs, summing to 11 min.", "r²SCAN+rVV10 relaxation in a fixed cell (24 atoms, 16 k-points, cell with vacuum, 4 steps): 2.0 min on 4 vCPUs (Intel Xeon 6975P-C).", "r²SCAN+rVV10 single point, 3 runs: from 17 s (12 atoms, 96 k-points) to 1.8 min (24 atoms, 16 k-points, cell with vacuum) on 4 vCPUs, summing to 3.0 min.", "r²SCAN+rVV10 relaxation in a fixed cell, 3 runs (cell with vacuum): from 44 s (60 atoms, 4 k-points, 4 steps) to 2.5 min (96 atoms, 4 k-points, 4 steps) on 16 vCPUs (AMD EPYC), summing to 4.1 min.", "r²SCAN+rVV10 single point, 25 runs: from 15 s (12 atoms, 112 k-points) to 5.2 min (72 atoms, 40 k-points, cell with vacuum) on 16 vCPUs (AMD EPYC), summing to 42 min.", "r²SCAN+rVV10 single point, 3 runs: from 21 s to 32 s (both of those: 12 atoms, 96 k-points) on 4 vCPUs (AMD EPYC), summing to 84 s.", "r²SCAN+rVV10 single point with band energies, 2 runs (cell with vacuum): 54 s (36 atoms, 16 k-points, bands at 20 k-points) and 4.8 min (96 atoms, 9 k-points, bands at 12 k-points) on 16 vCPUs (AMD EPYC).", "r²SCAN+rVV10 single point with band energies (12 atoms, 4×4×4 k-mesh, bands at 1 k-point): 19 s on 4 vCPUs (AMD EPYC).", "HSE06 single point with band energies (12 atoms, 4×4×4 k-mesh, bands at 2 k-points): 58 s on 16 vCPUs (AMD EPYC).", "HSE06 single point, 2 runs (cell with vacuum): 72 s (24 atoms, 9 k-points) and 4.8 min (60 atoms, 4 k-points) on 16 vCPUs (AMD EPYC).", "Together these used 19 vCPU-hours.", "These runs were for 8 cuts of its faces together."]}}